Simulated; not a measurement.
{"fragment": "H2O", "formula": "H2O", "covered_by": "CH2CHCH2*, 3 in the cell, or 2.8 a nm²", "face": "Rh(211)", "about": "Part of a network of reactions for the thermal atomic layer deposition of Rh on itself. The slab was cut from the crystal at rev-vdW-DF2's lattice (a = 3.811 Å), and is 8.4 Å thick, with its lowest 50% of atoms held. It has (111) terraces three atoms wide, between (100) steps. In rev-vdW-DF2's tests of this slab with Cl, CO and an adatom, a finer k-mesh than the energies' moved an energy of adsorption by up to 0.02 eV (1.3%), a wider cell (where the site was the same) by 0.006 eV (0.4%), and more held layers by 0.03 eV (1.7%), where the percentages are of those energies' mean size. The clean slab has no moment in rev-vdW-DF2, but r²SCAN+rVV10 has a magnetic state that is 2 meV an atom lower, which isn't used.", "method": "Plane-wave PAW DFT in our DFT code. rev-vdW-DF2 made the structures and vibrations, from starts that learned potentials proposed, and r²SCAN+rVV10, optB88-vdW and RPBE are single points on those structures. optB88-vdW is close kin to rev-vdW-DF2, so their agreement shows little. RPBE has no dispersion, so it binds large fragments too weakly, to the slab and to each other. A star marks what is adsorbed. Energies are electronic, with no zero-point energy unless they say so. PET-MAD ran with D3 dispersion. The slab is Rh72, with its lowest 36 atoms held, in a cell of 1.07 nm² by 25 Å, with a dipole correction. Its k-mesh is 2×2 shifted for structures and 3×3 for energies, which are extrapolated from a Gaussian smearing of 0.2 eV. Each energy had a search for lower electronic states. rev-vdW-DF2's also tested for a magnet, and the other methods have spin only where it found one. In a bond or a structure the slab's atoms are marked (s) and the layer's (l), and z is from the slab's highest atom under the layer alone. Atoms count as bonded within 1.22 times the sum of their covalent radii plus 0.1 Å, and hollows of different stacking aren't told apart. Wavenumbers are with the slab held still, so by the reduced mass the stretch of a bond to one of its atoms is too low, by up to about half where that atom is much the lighter. The layer is held still too, so the stretch of a heavy atom's bond to one of its light atoms can be several times too low. The layer's copies are spectators, and whatever the equation names is added to them. Every structure has that same count, which stay whole on the slab but are arranged anew, and its energy is taken against the layer alone, as its own search arranged it, which needn't be the lowest way. What is added can squeeze the spectators into the rest of a small cell, which can cost more than on a wide face at this coverage. Only a metal atom that is added, bare or in a complex, may bond to spectators, and not if one of its ligands is their like. Any other bond to one counts as another species, and so as another step. Whether such a layer would form, or last at a process's temperature, isn't tested here.", "the_layer_alone_in_rev-vdW-DF2": {"copies_by_their_bonds": {"C to 1 Rh (×3)": 3}}, "known_errors": ["Against 9 binding energies of H, O and small molecules on Ru, Rh and Ir, derived from measurements, the mean absolute error was 0.33 eV (29% of the mean size) in rev-vdW-DF2, 0.49 (43%) in r²SCAN+rVV10, 0.33 (29%) in optB88-vdW and 0.29 (25%) in RPBE. In rev-vdW-DF2, all of them were too strong. RPBE's error is mostly that of NH₃ and two alkanes, which it binds too weakly or not at all. In rev-vdW-DF2, 7 differences between them of over 0.2 eV (0.61 on average) were 25% off, and 100% had the right sign. So rev-vdW-DF2 missed our pass mark (0.2 eV and 25%, with differences under 50% off and 85% right in sign). Trends between faces are barely tested. No measured case had a halogen, a precursor or a large ligand, or was on Mo or a compound.", "That check is of clean faces. Among spectators only two values were checked, water's binding among O on Ru and CO's barrier to burning among O on Rh (with 0.44 of a layer, against the measured 0.5), and the mean absolute error was 0.18 eV (20% of the mean size) in rev-vdW-DF2, 0.33 (37%) in r²SCAN+rVV10, 0.18 (21%) in optB88-vdW and 0.27 (30%) in RPBE. These are too few for a pass.", "A lower arrangement may exist. A fragment that is no step's reactant has seldom had such a start.", "Of 161 random states and tops on covered faces, a search twice as long from another seed found one lower by over 0.1 eV for 29 (18%), by 1.12 eV at most, and only a higher one for 25. It found one for 1 of the 2 that had none.", "In 14 random cases with no spin in the narrower cells, VASP's r²SCAN+rVV10 gave the saddles' heights over their two ends within 0.008 eV of this program's on average (1.0% of their mean size), and 0.04 eV at worst."], "search": "The learned potential PET-MAD relaxed 68 starts, and then 32 changes to the lowest. Another learned potential relaxed the lowest again. DFT relaxed 5 of the proposed structures.", "reaction": "H2O(g) → H2O*", "its_energy_eV": {"covered": {"rev-vdW-DF2": -0.45, "r²SCAN+rVV10": -0.61, "optB88-vdW": -0.48, "RPBE": 0.1, "range": "0.71 eV, 173% of their mean size (0.16 eV without RPBE)", "signs": "differ, but only by RPBE's"}, "clean": {"rev-vdW-DF2": -0.65, "r²SCAN+rVV10": -0.8, "optB88-vdW": -0.65, "RPBE": -0.23}}, "rise_from_the_clean_face_eV": {"rev-vdW-DF2": 0.2, "r²SCAN+rVV10": 0.18, "optB88-vdW": 0.18, "RPBE": 0.33, "range": "0.15 eV, 67% of their mean size (0.02 eV without RPBE)", "signs": "agree"}, "in_rev-vdW-DF2": {"bonded": "O to 1 Rh", "bonded_on_the_clean_face": "O to 1 Rh", "bonds_to_the_slab_Å": {"O1–Rh(s)": [2.33]}, "own_bonds_Å": {"O1–H2": 0.99, "O1–H3": 0.99}, "bader_charge_e": 0.02, "bader_charges_e": {"O1": -1.08, "H2": 0.55, "H3": 0.55}, "work_function_eV": {"the_layer_alone": 4.25, "with_it": 4.25}, "wavenumbers_cm-1": "83 121 138 205 543 608 1539 3409 3471", "to_the_nearest_spectators_Å": ["H3–H(l) 2.25", "O1–C(l) 3.21", "O1–H(l) 3.54"], "structure_Å": "O1 0.00 0.00 1.36; H2 0.21 -0.94 1.16; H3 -0.95 0.06 1.11; Rh(s) 0.67 0.72 -0.75; H(l) -2.25 -1.20 2.45; C(l) 2.91 1.15 2.09; H(l) 0.02 3.34 2.53"}, "run_times": ["a search for a fragment's layers with the learned potential PET-MAD (152 atoms): 5,100 s on 16 vCPUs (AMD EPYC).", "anneals by molecular dynamics, and relaxations with a learned potential, and not DFT (96 atoms): 37 s on one shared H100.", "relaxations with a learned potential, and not DFT, 2 runs (96 to 99 atoms): 1 to 2 s each on one shared H100.", "rev-vdW-DF2 relaxation of a slab in our DFT code, 9 runs (96 to 99 atoms): 129 to 557 s each on 16 vCPUs (AMD EPYC, Intel Xeon).", "rev-vdW-DF2 single point on a slab in our DFT code, with a search for lower electronic states, 5 runs (96 to 99 atoms): 27 to 535 s each on 16 vCPUs (AMD EPYC, Intel Xeon).", "a search for a fragment's poses with the learned potential PET-MAD (75 atoms): 147 s on 16 vCPUs (AMD EPYC).", "a search for a fragment's poses among spectators with the learned potential PET-MAD (99 atoms): 738 s on 16 vCPUs (Intel Xeon).", "r²SCAN+rVV10 single point on a slab in our DFT code, with a search for lower electronic states, 2 runs (96 to 99 atoms): 168 to 517 s each on 16 vCPUs (AMD EPYC, Intel Xeon).", "optB88-vdW single point on a slab in our DFT code, with a search for lower electronic states, 2 runs (96 to 99 atoms): 66 to 161 s each on 16 vCPUs (AMD EPYC, Intel Xeon).", "RPBE single point on a slab in our DFT code, with a search for lower electronic states, 2 runs (96 to 99 atoms): 57 to 71 s each on 16 vCPUs (Intel Xeon).", "rev-vdW-DF2 force constants of an adsorbate by finite differences in our DFT code (99 atoms): 391 s on 16 vCPUs (AMD EPYC)."]}